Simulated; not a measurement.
{"formula": "Y8CoZn2", "space_group": "C2/m", "property": "relaxed structure and formation energy", "method": {"name": "r²SCAN", "program": "dft", "known_error": "On magnetic metals in our tests, it missed measured formation enthalpies by 0.08 eV per atom and volumes by 2% on average. Its competing phases and elements may have used any of our builds. Put on one zero, their energies agreed within 0.13 meV per atom in nine of ten, but about one magnetic run in fifty ended in another state."}, "notes": ["A learned potential took the relaxation's first steps, and DFT finished it. No distortion of lower symmetry was looked for, except any that an order of spins or orbitals brings, so the crystal may be unstable against one.", "The hull is built from a list of measured and predicted phases of these elements, in the same method. Most of those were relaxed by a learned potential and then loosely by DFT, which in a few left the potential's cell as it was.", "In our tests the cohesive energies of 22 transition metals missed by 0.4 eV per atom on average, and a compound carries its elements' errors in proportion.", "The states at the Fermi level are averaged over about 0.1 eV.", "A label such as Y1 counts that element's sites, in the structure's order.", "The formation energy is relative to hcp Y (ferromagnetic in r²SCAN, unlike the real metal; the moments lower that metal by about 40 meV per Y atom), ferromagnetic fcc Co (lower in r²SCAN than its usual form) and hcp Zn.", "Our list of phases has no other structure of this formula, so none was compared.", "r²SCAN puts the magnetic metals Cr, Fe and Co too low in energy beside many of their compounds, so one that has been made can seem unstable, most of all where that element is among its competing phases. In our tests, the formation energies of CoSb, Co₂P, Zr₂Co, HfCo₂, FeGe, FeSi and Cr₃Si lay about 0.1 to 0.2 eV per atom above measured ones, but those of Pt's alloys with Cr or Fe (CrPt₃, FePt, FePt₃ and Fe₃Pt) lay about as far below.", "r²SCAN can give a metal moments that are too large, or that the real one lacks, and can choose the wrong order."], "structure": {"cell": {"a": 17.688, "b": 5.159, "c": 6.756, "beta": 107.89}, "sites": [["Y", "4i", 0.0895, 0, 0.4408], ["Y", "4i", 0.1625, 0, 0.9721], ["Y", "4i", 0.3014, 0, 0.6825], ["Y", "4i", 0.4724, 0, 0.2082], ["Co", "2a", 0, 0, 0], ["Zn", "4i", 0.317, 0, 0.2771]], "relaxed_in": "r²SCAN", "before_relaxation": {"source": "a calculated one from the Alexandria database", "space_group": "C2/m", "cell": {"a": 17.427, "b": 5.155, "c": 6.71, "beta": 105.64}, "sites": [["Y", "4i", 0.0886, 0, 0.432], ["Y", "4i", 0.1557, 0, 0.9639], ["Y", "4i", 0.2983, 0, 0.6852], ["Y", "4i", 0.4726, 0, 0.2124], ["Co", "2a", 0, 0, 0], ["Zn", "4i", 0.3111, 0, 0.2703]]}}, "values": {"formation_energy_eV_per_atom": -0.134, "energy_above_hull_meV_per_atom": 36, "cohesive_energy_eV_per_atom": 3.83, "band_gap_eV": 0.0, "states_at_fermi_level_per_eV_per_atom": 0.51, "unenhanced_sommerfeld_coefficient_mJ_per_K2_per_mol_of_atoms": 1.21, "density_g_per_cm3": 5.1, "volume_Å3_per_atom": 26.66, "magnetic_order": "antiferromagnetic", "kind_of_order_is_decided_in_this_method": true, "net_moment_μB_per_formula_unit": 0.0, "dimensions_of_bonding": 3, "is_polar": false, "nearest_neighbours_Å": {"Y–Zn": 2.84, "Y–Co": 2.91}, "neighbours": {"Y1": "1 Co at 2.91 Å, 2 Zn at 3.33 Å and 7 Y at 3.38 to 3.60 Å", "Y2": "3 Zn (1 at 2.87 and 2 at 3.16 Å), 1 Co at 2.94 Å and 6 Y at 3.40 to 3.58 Å", "Y3": "3 Zn (1 at 2.84 and 2 at 3.39 Å) and 8 Y at 3.40 to 3.64 Å", "Y4": "1 Zn at 2.93 Å, 2 Co at 3.05 Å and 10 Y at 3.25 to 3.89 Å", "Co": "8 Y (2 at 2.91, 2 at 2.94 and 4 at 3.05 Å) [cube]", "Zn": "9 Y at 2.84 to 3.39 Å"}, "lowest_mixture_of_other_formulas": [{"formula": "Y2Zn", "space_group": "Pnma", "share_of_atoms": 0.545, "formation_energy_eV_per_atom": -0.273, "structure_is_from": "OQMD"}, {"formula": "Y", "share_of_atoms": 0.273}, {"formula": "YCo", "space_group": "R-3m", "share_of_atoms": 0.182, "formation_energy_eV_per_atom": -0.116, "structure_is_from": "the Materials Project"}], "energy_above_that_mixture_meV_per_atom": 36}, "run_times": {"relaxation_and_ground_state": ["The learned potential PET-OMat, first guess at the structure, which DFT may not use (11 atoms): 10 s on 4 vCPUs (AMD EPYC).", "r²SCAN single point (11 atoms, 36 k-points, spin-polarised): 21 s on 4 vCPUs (AMD EPYC).", "r²SCAN single point, 12 runs: from 8 s (11 atoms, 200 k-points, light settings) to 1.8 min (22 atoms, 120 k-points, spin-polarised, light settings) on 16 vCPUs (AMD EPYC), summing to 7.8 min.", "r²SCAN relaxation (11 atoms, 144 k-points, spin-polarised, 7 steps): 51 s on 16 vCPUs (AMD EPYC).", "r²SCAN single point with band energies (22 atoms, 160 k-points, bands at 128 k-points, spin-polarised): 1.7 min on 16 vCPUs (AMD EPYC).", "Together these used 2.8 vCPU-hours."]}}